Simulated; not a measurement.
{"property": "hyperfine couplings of a paramagnetic defect, as ESR and ENDOR would see them", "host": "bixbyite Y₂O₃", "formula": "Y2O3", "defect": "Cu on a site of Y", "symbol": "Cu_Y", "charge": 2, "spin_S": "1", "lies_on": "site 2 of Y's 2 kinds (6 O at a mean 2.28 Å in the crystal)", "method": "Every coupling is calculated by DFT, and not measured, in the plane-wave PAW program VASP 6.6.1 (a patched build), with the tensors as in Szász, Hornos, Marsman and Gali (Phys. Rev. B 88, 075202). Each is under its method's name: the screened hybrid HSE06; DD-PBE0, an unscreened hybrid with a share of 1/ε∞ = 0.267 of exact exchange (with ε∞ from r²SCAN in our DFT code); the meta-GGA r²SCAN; or the GGA PBEsol. With less exact exchange a trapped carrier tends to spread further. The cell has 160 sites, on r²SCAN's lattice from our DFT code, with the Γ point alone, a cutoff of 450 eV and the PAW files Cu_pv, O and Y_sv. The starting structure and the spin came from an earlier search over sites, shapes and spins, in r²SCAN and HSE06 in our DFT code. HSE06 relaxed it at that spin, aiming at forces under 0.05 eV/Å. Each method was then made self-consistent at that one structure and spin, from HSE06's orbitals. The contact term includes VASP's perturbative term for the core's polarisation at Cu and O, which VASP finds with a GGA's potential in every method. It leaves out the frozen core's polarisation at Y. No zero-field splitting is given, since this method can't give one for spins on heavier atoms or on separate anions. The calculation is scalar-relativistic, with no spin–orbit coupling, and so has no g shift and no orbital term. It has no vibrations either. Nuclear spins, moments and abundances are from EasySpin's table, after Stone (IAEA INDC(NDS)-0658 and 0650).", "lab_check": "For transition-metal guests' own nuclei, the method missed its check against 28 measured couplings: HSE06's median error in a coupling's size was 39%, with 8 within 30%. DD-PBE0's was 39%, r²SCAN's 51% and PBEsol's 48%. Even the 16 d³ and d⁵ ions of V to Fe, which have little orbital moment, were all too small in size in HSE06, by 30 to 57%. The 5 d⁷ and d⁸ ions of Co, Ni and Cu, whose orbital term is left out, were all too large, by 15 to 216%. For nuclei other than transition-metal guests' own, the method passed its check against 73 measured couplings of 45 centres: HSE06's median error in a coupling's size was 7%, with 65 within 30%. DD-PBE0's was 7%, r²SCAN's 10% and PBEsol's 19%. HSE06's median error in 16 measured quadrupole couplings' sizes was 8%, and 58 of 71 centres had the point group of their source's model. Signs weren't checked, and many of the measured values were read from abstracts or from others' tables. Another 8 measured centres have no finished calculation.", "known_error": "In tests in HSE06 on a few centres, the largest coupling of the atom with the most spin changed by up to 7% in a cell twice as large (5 centres, in SiC, AlN, Si₃N₄ and HfO₂), by up to 3% with a higher cutoff and finer grids (9 centres), and by under 1% when relaxed further (10). In the first two of those tests, weaker couplings changed by up to 11% and 6%. All of those were at the Γ point. For five more centres in smaller cells of InGaZnO₄, In₂O₃ and ZnO, three of them at a mean-value point, the higher cutoff and finer grids changed none by over 4%. In narrower gaps the spin reaches further, and the errors are larger: for Se⁺ in Si, in PBEsol, 512 sites on a mesh changed the nearest Si's coupling by about 20%, and a weaker one by over a factor of two. Each PAW file was tested on a few small radicals or free ions, against all-electron X2C in PySCF in the same functional, with the coupling's operator by our own code. Each isotope below has VASP's error in a for the worst test with s-like spin, and for the worst with pure p or d spin, whose a comes from polarisation alone, where there was such a test. Those errors are percentages of the all-electron HSE06 value, and a positive one lies on the side away from zero. With p or d spin, much of r²SCAN's and PBEsol's difference from HSE06 in a is this error in the core's treatment, so b and the atoms' spins compare the functionals more fairly. The field gradients weren't tested in that way. Quadrupole couplings of B, Zn, Ga, Ge and In may be somewhat off. Searching 47 defects again, with three times the random moves, found a state that was over 0.1 eV lower at 5 of their 154 stable charges (3%), all in oxides.", "definitions": "Couplings are for H = S·A·I, with the state's whole spin S, and include the sign of the isotope's magnetic moment. The isotropic part a is the contact term. The axial part b is half of the dipolar principal value of largest size, so an axial tensor has a + 2b along its axis and a − b across it. At g = 2, 28.0 MHz splits a line by 1 mT. Vzz is the electric field gradient's principal value of largest size, and η is |Vxx − Vyy|/|Vzz|. In the methods other than HSE06, b and Vzz are from the principal values whose axes lie nearest to HSE06's. An atom's spin is the net spin, in electrons, of all the space that is nearer to it than to any other atom, so a vacancy's is shared among its neighbours. The parts by angular momentum are those within its PAW sphere, which misses much of a diffuse orbital and can take in some of a neighbour's. Places are in Å from the defect's middle. They and the axes are in the Cartesian frame of the primitive cell below. A small v is a vacancy.", "notes": ["The search met a lower state, at this charge or another, in which the host had rearranged further or another defect had formed. That state wasn't taken as a start."], "structure_in_HSE06": {"in_words": "One Cu lies 0.67 Å from a 6-fold site of Y, with 4 O at 1.85 to 1.90 Å.", "atoms_as_element_x_y_z_spin": ["Cu 0.00 0.00 0.00 0.00", "O 1.32 -0.32 1.25 0.01", "O -1.04 -0.63 -1.44 0.02", "O 1.03 1.24 -1.00 0.04", "O -1.26 -0.77 1.20 0.03", "O -1.17 2.08 1.89 0.89", "O -1.76 2.33 -1.25 0.86"]}, "spin_on_all_atoms_by_element": {"HSE06": {"Cu": 0.0, "O": 2.04, "Y": -0.04}, "DD-PBE0": {"Cu": 0.0, "O": 2.04, "Y": -0.03}, "r²SCAN": {"Cu": 0.02, "O": 2.02, "Y": -0.04}, "PBEsol": {"Cu": 0.05, "O": 1.99, "Y": -0.04}}, "isotopes": {"⁶³Cu": {"I": "3/2", "γ/2π_MHz/T": 11.3, "Q_barn": -0.22, "natural_abundance_percent": 69.17, "tests_on_radicals": {"with pure d spin": {"all_electron_a_in_HSE06_MHz": -367, "VASP's_error_percent": {"HSE06": -21, "r²SCAN": 2}}, "with s-like spin": {"all_electron_a_in_HSE06_MHz": 5937, "VASP's_error_percent": {"HSE06": 1, "r²SCAN": 1, "PBEsol": 3}}, "VASP's_error_in_b_in_HSE06_percent": 6}}, "¹⁷O": {"I": "5/2", "γ/2π_MHz/T": -5.774, "Q_barn": -0.0256, "natural_abundance_percent": 0.038, "tests_on_radicals": {"with s-like spin": {"all_electron_a_in_HSE06_MHz": -275, "VASP's_error_percent": {"HSE06": 3, "r²SCAN": 15, "PBEsol": 6}}, "with pure p spin": {"all_electron_a_in_HSE06_MHz": -58.8, "VASP's_error_percent": {"HSE06": 5, "r²SCAN": 69, "PBEsol": 19}}, "VASP's_error_in_b_in_HSE06_percent": 2}}, "⁸⁹Y": {"I": "1/2", "γ/2π_MHz/T": -2.095, "natural_abundance_percent": 100.0, "tests_on_radicals": {"with pure d spin": "none", "with s-like spin": {"all_electron_a_in_HSE06_MHz": -782, "VASP's_error_percent": {"HSE06": 3, "r²SCAN": 4, "PBEsol": 3}}, "VASP's_error_in_b_in_HSE06_percent": 8}}}, "about_the_shells": "No symmetry was imposed on the runs. The approximate point group has those of the crystal's operations that keep the nearby atoms within 0.07 Å (0.2 Å in a flexible network, if its bonds match), and the main spins and their couplings within 15%, in HSE06 or on a mesh if one was run. Spins and tensors are averaged over it, since the supercell and its k-point often have less symmetry than the defect. Where they split like nuclei by more than that, the group found is too low. A shell is the nuclei of one element that lie about as far from the defect's middle and whose principal values match within about 5% of the largest, by symmetry or by chance. Its values are their mean, and its place, neighbours and axis are those of one of them. Only the defect's own atoms, those with the most spin and the most strongly coupled are given, and none that lies nearly as close to the defect's image in the next cell. The values are for one frozen structure, whose spin can be gathered on fewer atoms than ESR finds. A real centre that hops or tunnels between like distortions shows their average, and one on another of the host's sites may differ.", "approximate_point_group": "C1", "shells": [{"nucleus": "⁶³Cu", "count": 1, "role": "the defect's own", "place_Å": "0.00 0.00 0.00", "from_the_nearest_atom_with_the_most_spin_Å": 3.05, "neighbours": "4 O at 1.85 to 1.90 Å", "spin_on_each_atom": {"HSE06": -0.003, "DD-PBE0": -0.004, "r²SCAN": 0.023, "PBEsol": 0.047}, "spin_in_its_sphere_in_HSE06": {"p": -0.001, "d": 0.002}, "isotropic_a_MHz": {"HSE06": -5.92, "DD-PBE0": -6.55, "r²SCAN": -0.15, "PBEsol": -0.97}, "core's_part_of_a_in_HSE06_MHz": -0.13, "axial_b_MHz": {"HSE06": 3.51, "DD-PBE0": 3.53, "r²SCAN": 4.69, "PBEsol": 6.89}, "principal_values_in_HSE06_MHz": [-12.8, -6.03, 1.09], "quadrupole_coupling_eQVzz/h_MHz": {"HSE06": 96.6, "DD-PBE0": 98.9, "r²SCAN": 76.9, "PBEsol": 67.9}, "η_in_HSE06": 0.29}, {"nucleus": "¹⁷O", "count": 2, "role": "the one with the most spin in HSE06", "place_Å": "-1.17 2.08 1.89", "neighbours": "3 Y at 2.30 to 2.36 Å", "spin_on_each_atom": {"HSE06": 0.874, "DD-PBE0": 0.884, "r²SCAN": 0.78, "PBEsol": 0.621}, "spin_in_its_sphere_in_HSE06": {"s": 0.012, "p": 0.682}, "isotropic_a_MHz": {"HSE06": -21.7, "DD-PBE0": -22.3, "r²SCAN": -44.4, "PBEsol": -11.3}, "core's_part_of_a_in_HSE06_MHz": 53.8, "axial_b_MHz": {"HSE06": -63.0, "DD-PBE0": -63.7, "r²SCAN": -57.0, "PBEsol": -42.0}, "principal_values_in_HSE06_MHz": [-148, 42.0, 40.5], "axis_of_b_in_HSE06": "-0.52 0.78 0.35", "quadrupole_coupling_eQVzz/h_MHz": {"HSE06": -15.9, "DD-PBE0": -16.1, "r²SCAN": -14.1, "PBEsol": -10.1}, "η_in_HSE06": 0.03}, {"nucleus": "¹⁷O", "count": 1, "place_Å": "-3.60 4.37 -1.11", "from_the_nearest_atom_with_the_most_spin_Å": 2.76, "neighbours": "4 Y at 2.18 to 2.39 Å", "spin_on_each_atom": {"HSE06": 0.094, "DD-PBE0": 0.087, "r²SCAN": 0.127, "PBEsol": 0.149}, "spin_in_its_sphere_in_HSE06": {"s": 0.003, "p": 0.086}, "isotropic_a_MHz": {"HSE06": -8.44, "DD-PBE0": -8.45, "r²SCAN": -11.4, "PBEsol": -6.05}, "core's_part_of_a_in_HSE06_MHz": 7.03, "axial_b_MHz": {"HSE06": -7.18, "DD-PBE0": -6.79, "r²SCAN": -8.92, "PBEsol": -9.76}, "principal_values_in_HSE06_MHz": [-22.8, -2.32, -0.2], "axis_of_b_in_HSE06": "-0.65 0.73 0.21", "quadrupole_coupling_eQVzz/h_MHz": {"HSE06": -1.31, "DD-PBE0": -1.22, "r²SCAN": -1.68, "PBEsol": -1.94}, "η_in_HSE06": 0.76}, {"nucleus": "¹⁷O", "count": 1, "place_Å": "-1.26 -0.77 1.20", "from_the_nearest_atom_with_the_most_spin_Å": 2.94, "neighbours": "1 Cu at 1.90 Å and 3 Y at 2.30 to 2.51 Å", "spin_on_each_atom": {"HSE06": 0.034, "DD-PBE0": 0.032, "r²SCAN": 0.049, "PBEsol": 0.071}, "spin_in_its_sphere_in_HSE06": {"s": 0.001, "p": 0.031}, "isotropic_a_MHz": {"HSE06": -2.78, "DD-PBE0": -2.77, "r²SCAN": -4.3, "PBEsol": -2.9}, "core's_part_of_a_in_HSE06_MHz": 2.56, "axial_b_MHz": {"HSE06": -3.15, "DD-PBE0": -2.98, "r²SCAN": -4.43, "PBEsol": -5.62}, "principal_values_in_HSE06_MHz": [-9.07, 0.42, 0.32], "axis_of_b_in_HSE06": "0.12 0.98 0.16", "quadrupole_coupling_eQVzz/h_MHz": {"HSE06": -7.06, "DD-PBE0": -7.09, "r²SCAN": -6.84, "PBEsol": -6.67}, "η_in_HSE06": 0.31}, {"nucleus": "¹⁷O", "count": 1, "place_Å": "1.03 1.24 -1.00", "from_the_nearest_atom_with_the_most_spin_Å": 3.0, "neighbours": "1 Cu at 1.89 Å and 3 Y at 2.35 to 2.77 Å", "spin_on_each_atom": {"HSE06": 0.036, "DD-PBE0": 0.034, "r²SCAN": 0.055, "PBEsol": 0.09}, "spin_in_its_sphere_in_HSE06": {"s": 0.001, "p": 0.034}, "isotropic_a_MHz": {"HSE06": -2.5, "DD-PBE0": -2.51, "r²SCAN": -3.99, "PBEsol": -2.45}, "core's_part_of_a_in_HSE06_MHz": 2.83, "axial_b_MHz": {"HSE06": -3.27, "DD-PBE0": -3.07, "r²SCAN": -4.92, "PBEsol": -6.46}, "principal_values_in_HSE06_MHz": [-9.05, 0.93, 0.62], "axis_of_b_in_HSE06": "0.95 -0.29 -0.10", "quadrupole_coupling_eQVzz/h_MHz": {"HSE06": -8.02, "DD-PBE0": -8.03, "r²SCAN": -7.65, "PBEsol": -7.25}, "η_in_HSE06": 0.18}, {"nucleus": "¹⁷O", "count": 1, "place_Å": "-1.21 4.82 1.35", "from_the_nearest_atom_with_the_most_spin_Å": 2.8, "neighbours": "4 Y at 2.24 to 2.33 Å", "spin_on_each_atom": {"HSE06": 0.036, "DD-PBE0": 0.033, "r²SCAN": 0.062, "PBEsol": 0.092}, "spin_in_its_sphere_in_HSE06": {"s": 0.001, "p": 0.033}, "isotropic_a_MHz": {"HSE06": -2.11, "DD-PBE0": -2.12, "r²SCAN": -4.17, "PBEsol": -1.97}, "core's_part_of_a_in_HSE06_MHz": 2.72, "axial_b_MHz": {"HSE06": -3.3, "DD-PBE0": -3.09, "r²SCAN": -5.29, "PBEsol": -7.1}, "principal_values_in_HSE06_MHz": [-8.72, 1.37, 1.02], "axis_of_b_in_HSE06": "0.06 0.89 -0.45", "quadrupole_coupling_eQVzz/h_MHz": {"HSE06": -0.89, "DD-PBE0": -0.86, "r²SCAN": -1.32, "PBEsol": -1.74}, "η_in_HSE06": 0.63}, {"nucleus": "⁸⁹Y", "count": 1, "place_Å": "-2.68 3.32 0.57", "from_the_nearest_atom_with_the_most_spin_Å": 2.27, "neighbours": "6 O at 2.18 to 2.36 Å", "spin_on_each_atom": {"HSE06": -0.011, "DD-PBE0": -0.011, "r²SCAN": -0.014, "PBEsol": -0.012}, "spin_in_its_sphere_in_HSE06": {"s": -0.003, "p": -0.002, "d": -0.017, "f": 0.004}, "isotropic_a_MHz": {"HSE06": 5.5, "DD-PBE0": 5.36, "r²SCAN": 5.85, "PBEsol": 5.03}, "axial_b_MHz": {"HSE06": -1.08, "DD-PBE0": -1.09, "r²SCAN": -1.18, "PBEsol": -1.04}, "principal_values_in_HSE06_MHz": [6.81, 6.35, 3.34], "axis_of_b_in_HSE06": "0.42 -0.46 0.78"}, {"nucleus": "¹⁷O", "count": 1, "place_Å": "-1.04 -0.63 -1.44", "from_the_nearest_atom_with_the_most_spin_Å": 3.05, "neighbours": "1 Cu at 1.88 Å and 3 Y at 2.29 to 2.40 Å", "spin_on_each_atom": {"HSE06": 0.022, "DD-PBE0": 0.021, "r²SCAN": 0.025, "PBEsol": 0.031}, "spin_in_its_sphere_in_HSE06": {"p": 0.02}, "isotropic_a_MHz": {"HSE06": -1.13, "DD-PBE0": -1.15, "r²SCAN": -1.67, "PBEsol": -0.62}, "core's_part_of_a_in_HSE06_MHz": 1.63, "axial_b_MHz": {"HSE06": -2.12, "DD-PBE0": -2.07, "r²SCAN": -2.58, "PBEsol": -2.67}, "principal_values_in_HSE06_MHz": [-5.37, 1.07, 0.9], "axis_of_b_in_HSE06": "-0.08 0.94 0.33", "quadrupole_coupling_eQVzz/h_MHz": {"HSE06": -7.09, "DD-PBE0": -7.1, "r²SCAN": -7.0, "PBEsol": -6.66}, "η_in_HSE06": 0.24}], "agreement_between_methods": {"about": "Each is against HSE06. The overlap is 1 − Σ|s − s′|/Σ(|s| + |s′|) over all atoms, and is 1 where their spins are the same. The counts and the mean are over the shells above that have a principal value of 5 MHz or more in HSE06, and the mean is of the changes' sizes, in the principal value whose axis lies nearest to that of HSE06's largest. DD-PBE0 has nearly HSE06's share of exact exchange in this host, so their agreement is little test.", "DD-PBE0": {"overlap_of_the_atoms'_spins": 0.99, "shells_with_the_same_sign_of_a": "8 of 8", "same_strongest_shell": true, "mean_change_in_the_largest_principal_value_percent": 3}, "r²SCAN": {"overlap_of_the_atoms'_spins": 0.91, "shells_with_the_same_sign_of_a": "8 of 8", "same_strongest_shell": true, "mean_change_in_the_largest_principal_value_percent": 35}, "PBEsol": {"overlap_of_the_atoms'_spins": 0.75, "shells_with_the_same_sign_of_a": "8 of 8", "same_strongest_shell": true, "mean_change_in_the_largest_principal_value_percent": 41}}, "host_crystal": {"space_group": "Ia-3", "primitive_cell_Å": ["5.3045 5.3045 5.3045", "5.3045 -5.3045 -5.3045", "-5.3045 5.3045 -5.3045"], "supercell_matrix": [[-1, 1, 0], [0, -1, 1], [1, 2, 1]], "nearest_image_Å": 15}, "run_times": ["a rough start in PBEsol or PBEsol+U, an HSE06 relaxation, and the couplings in HSE06 and then in the three other methods, in VASP (160 atoms): 9,634 s on 32 vCPUs (AMD EPYC)."]}